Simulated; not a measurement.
{"formula": "Ti2V2O7", "space_group": "C2/m", "property": "refractive index and optical absorption", "method": {"name": "r²SCAN+U by independent particles, moved to HSE06's gap, without excitons, local fields, phonons or spin–orbit coupling", "program": "dft", "known_error": "We have no test on magnets, and in our tests on 54 other crystals with direct gaps over 1.2 eV, it missed the refractive index measured below the gap by 3% on average."}, "notes": ["In a magnet one shift for all transitions is crude, and those within an ion's own shell, which colour many such crystals, are missing.", "The onsets share the error of HSE06's gap. In our tests on seven magnetic oxides of Ti or V, HSE06's gap was 0.9 to 2.2 eV wider than the measured one.", "The remaining notes are on the crystal's structure and ground state.", "In our tests on oxides, the gap in r²SCAN with a U missed measured ones by 0.5 eV on average, and was about as often too wide as too narrow.", "r²SCAN+U can choose the wrong magnetic order, or give one to a crystal that really has none."], "values": {"refractive_index_at_long_wavelengths": 2.11, "electronic_permittivity": 4.43, "refractive_index_at_589_nm": 2.18, "refractive_index_at_589_nm_by_polarisation": {"perpendicular to the ab plane": 2.15, "along b": 2.15, "along a": 2.24}, "birefringence_at_long_wavelengths": 0.074, "birefringence_at_589_nm": 0.095, "abbe_number": 17, "onset_of_direct_absorption_at_1_per_μm_eV": 3.05, "onset_above_band_gap_eV": 0.09, "onset_of_direct_absorption_at_10_per_μm_eV": 3.13, "direct_absorption_at_589_nm_per_μm": 0, "efficiency_of_an_ideal_solar_cell_0.5_μm_thick_by_direct_absorption_percent": 4.0}, "structure": {"cell": {"a": 6.232, "b": 8.448, "c": 5.125, "beta": 98.85}, "sites": [["Ti", "4i", 0.2598, 0, 0.399], ["V", "4g", 0, 0.3115, 0], ["O", "2c", 0, 0, 0.5], ["O", "4i", 0.4307, 0, 0.7421], ["O", "8j", 0.2334, 0.1845, 0.2061]], "relaxed_in": "r²SCAN+U (U = 1.4 eV on Ti and 1 eV on V)", "starting_structure": "a calculated one from the Alexandria database"}, "ground_state": {"method": "r²SCAN+U", "program": "dft", "energy_above_hull_meV_per_atom": 88, "magnetic_order": "antiferromagnetic"}, "notes_on_the_results": {"notes": ["Every transition is moved up by 1.49 eV, which makes the least direct gap 3.01 eV, as in HSE06. The band gap in HSE06 is 2.96 eV, and without phonons nothing is absorbed between the two.", "The transition across r²SCAN+U's least direct gap is forbidden or nearly so: its Kane energy 2|p|²/m is under 0.01 eV. The first transition at that point whose mean Kane energy is 1 eV or more lies 2.82 eV higher.", "The polarisations' onsets lie close together: their spread, from where one reaches 1 per μm to where all do, is 0.07 eV.", "Up to 10 eV, the mean ε₂, smoothed, has peaks of 1.0 at 3.2 eV, 0.85 at 3.9 eV, 5.1 at 6.1 eV and 7.2 at 9.1 eV.", "Sunlight (AM1.5G) offers 2.1 mA/cm² above the band gap of 2.96 eV, of which a film 500 nm thick on a mirror, with no reflection at its front, absorbs 1.6. With only the radiative loss of a perfect absorber with that gap, a film's efficiency would be 4.0%."]}, "run_times": {"this_property": ["HSE06 single point with band energies (22 atoms, 36 k-points, bands at 4 k-points, spin-polarised): 6.1 min on 16 vCPUs (Intel Xeon).", "r²SCAN+U single point with independent-particle optics, 2 runs (22 atoms, 144 k-points, spin-polarised): 52 s (1 k-point for the optics, 71 empty bands) and 17 min (101 empty bands) on 16 vCPUs (Intel Xeon).", "Together these used 6.4 vCPU-hours."]}}